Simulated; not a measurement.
{"formula": "BiMnO(AsO4)", "space_group": "P-1", "property": "surface energy and band edges", "of": {"face": "(0 1 0)", "termination": "half a plane of O, with half a plane of Bi at 0.12 Å, half a plane of Bi at 0.45 Å, half a plane of O at 0.56 Å and O at 1.54 Å beneath it as cut"}, "method": {"name": "r²SCAN+U (U = 1.7 eV on Mn) on a slab, with HSE06 for the band edges that are marked so", "program": "dft", "known_error": "Magnets with a gap are untested, and on ten faces of other crystals ionisation energies were on average 0.8 eV too low in r²SCAN and 0.4 eV off in HSE06, and up to 1.7 and 1.1 too low. No slab in those tests had a U."}, "notes": ["The slab was started in the crystal's magnetic order, and no other was tried at the face.", "The band edges are the crystal's own, and leave out the face's states in the gap.", "The moments are sizes, for each element's outermost atoms, however deep those lie. Each is within a sphere whose radius is about 0.4 of its atom's shortest bond, so a change in that bond at the face changes the value by that alone.", "The cut isn't flat, but goes round some atoms.", "The cut breaks 8.1 Bi–O (2.34 to 2.42 Å) and 5.4 Mn–O (2.14 to 2.32 Å) bonds per nm², for the two new faces together.", "With a U, the d or f electrons at a face may have several states, and no other was sought.", "The slab is bare and stoichiometric. A learned potential (PET-OMat) chose its cut and starting positions, from which r²SCAN+U relaxed it, with its middle held. A reconstruction may have been missed.", "The remaining notes are on the crystal's structure and ground state.", "In our tests on oxides of divalent Mn or Ni, the gap in r²SCAN with a U was mostly too narrow, by up to 1.8 eV.", "With spin–orbit coupling a gap in r²SCAN+U is usually too narrow, so it needn't be nearer the real one than the gap without.", "r²SCAN+U can choose the wrong magnetic order, or give one to a crystal that really has none."], "caution": "The crystal's structure or ground state is in some doubt; see the notes after the results.", "structure": {"cell": {"a": 5.383, "b": 6.922, "c": 6.917, "alpha": 109.42, "beta": 96.45, "gamma": 109.05}, "sites": [["Bi", "2i", 0.0881, 0.027, 0.2565], ["Mn", "2i", 0.3269, 0.7159, 0.8669], ["As", "2i", 0.3489, 0.6193, 0.3224], ["O", "2i", 0.0967, 0.3752, 0.2828], ["O", "2i", 0.2218, 0.7245, 0.1637], ["O", "2i", 0.2637, 0.0469, 0.003], ["O", "2i", 0.3679, 0.407, 0.7397], ["O", "2i", 0.429, 0.7917, 0.5819]], "relaxed_in": "r²SCAN+U (U = 1.7 eV on Mn)", "starting_structure": "a calculated one from the Materials Project", "slab": {"atoms": 96, "thickness_A": 18.1, "surface_cell": {"a": 8.27, "b": 9.23, "gamma": 104.3}}}, "values": {"surface_energy_J_per_m2": 0.63, "ionisation_energy_eV": 4.66, "electron_affinity_eV": 1.94, "ionisation_energy_hse06_eV": 5.23, "electron_affinity_hse06_eV": 1.61, "gap_at_face_eV": 2.24, "filled_surface_states_above_valence_top_eV": 0.12, "empty_surface_states_below_conduction_bottom_eV": 0.36, "tensile_surface_stress_averaged_over_directions_N_per_m": 0.9, "outer_atoms_move_out_from_slab_middle_A": {"O": -0.32}, "moment_within_spheres_of_topmost_atoms_μB": {"Mn": 4.12}, "their_moment_within_spheres_in_the_crystal_μB": {"Mn": 4.22}}, "ground_state": {"method": "r²SCAN+U", "program": "dft", "energy_above_hull_meV_per_atom": 0, "magnetic_order": "antiferromagnetic"}, "notes_on_the_results": {"notes": ["The values leave out spin–orbit coupling, which takes the crystal's gap from 2.73 to 2.49 eV, and can move both band edges.", "The remaining notes are on the crystal's structure and ground state.", "The ground state's band edges weren't searched for again with spin–orbit coupling, so its gap with that may be too wide."]}, "run_times": {"this_property": ["The learned potential PET-OMat, first guess at the structure, which DFT may not use (32 atoms): 17 s on 4 vCPUs (AMD EPYC).", "The learned potential PET-OMat, screening and relaxations of candidate slabs, 4 runs: from 1.9 min (at most 96 atoms, 1 face) to 7.3 min (at most 96 atoms, 11 faces) on 16 vCPUs, summing to 17 min.", "r²SCAN+U relaxation in a fixed cell, 8 runs (spin-polarised, cell with vacuum): from 59 s (64 atoms, 4 k-points, 8 steps) to 5.8 min (160 atoms, 6 k-points, 7 steps) on 16 vCPUs (AMD EPYC), summing to 19 min.", "r²SCAN+U single point, 15 runs (spin-polarised): from 17 s (32 atoms, 24 k-points) to 2.8 min (160 atoms, 6 k-points, cell with vacuum) on 16 vCPUs (AMD EPYC), summing to 15 min.", "r²SCAN+U single point with band energies, 5 runs (spin-polarised): from 14 s (32 atoms, 18 k-points, bands at 1 k-point) to 6.7 min (160 atoms, 6 k-points, bands at 17 k-points, cell with vacuum) on 16 vCPUs (AMD EPYC), summing to 16 min.", "HSE06 single point with band energies (32 atoms, 18 k-points, bands at 3 k-points, spin-polarised): 2.2 min on 16 vCPUs (Intel Xeon).", "HSE06 single point, 4 runs (spin-polarised, cell with vacuum): from 3.1 min (64 atoms, 4 k-points) to 3.7 min (96 atoms, 2 k-points) on 16 vCPUs (AMD EPYC), summing to 14 min.", "Together these used 22 vCPU-hours.", "These runs were for 4 cuts of its faces together."]}}